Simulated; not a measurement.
{"material": "amorphous Be₀.₉Ca₀.₁O₁ on 4H-SiC", "family": "amorphous insulators on GaN and silicon carbide", "design": {"channel": "4H-SiC", "host": "Be", "guest": "Ca", "share": 0.1, "nitrogen": 0}, "what": "one cell of amorphous Be₀.₉Ca₀.₁O₁", "formula": "Be66Ca7O73", "method": "Quenched from the melt with the learned potential PET-MAD, which also gave the vibrations, and relaxed with its cell in r²SCAN (our DFT code). The gap with vibrations is from one snapshot, so its difference from the gap at rest is noisy. A gap is at Γ. It passes over one filled level for every 20 anions, and up to as many empty ones that are spread over fewer than ten atoms. The optical permittivity is from r²SCAN in VASP.", "check_against_measurements": {"summary": "Barriers for holes were compared with 18 photoemission values from three groups, mostly of simple oxides on GaN. A change of insulator within one group's values was 0.63 eV off, against 1.03 eV for predicting no change, but among the metal oxides alone it was hardly better than predicting no change. Barriers for electrons failed the same check (1.6 eV off, no better than no change), and oxynitrides, the interface's own dipole and the other properties are unchecked.", "properties": {"barrier for holes": {"bar": "missed, with an error in a change of 0.63 eV, where 0.5 was allowed and predicting no change gives 1.03", "least_change_taken_as_resolved": "0.65 eV"}}, "failed": {"barrier for electrons": "an error in a change of 1.63 eV, against a bar of 0.50 and 1.60 for predicting no change"}}, "known_limit": "Against 12 measured cases on GaN and SiC, ten of this method's conduction edges were within about 0.8 eV, as often high as low. MgO's was about 3 eV too low, and that of an oxide of Al and Ti 1.5 eV too high. So a change in the barrier for electrons between insulators was no better than predicting none.", "caveats": ["By our own rule, a cell is partly crystallised if its cations' strongest Bragg peak is over half a perfect crystal's. Glassy ones have 0.15 to 0.4 of it, and some lie between.", "The hybrid's gaps of these glasses can miss those of real films by about 2 eV either way. Silica's is 9.9 eV against a measured 8.9 (Afanas'ev and Stesmans, 2000), and MgO's barriers on GaN are 2.3 eV for holes and 0.1 for electrons, against a measured 1.2 and 2.8 (Supardan and colleagues, 2019)."], "quench_ps": 15.6, "partly_crystallised": false, "density_g_cm3": 2.411, "optical_permittivity_zz": 2.645, "gap_ev": {"r2scan": 5.165, "hse06": 6.298, "dielectric_dependent_pbe0": 8.287, "dielectric_dependent_pbe0_with_vibrations": 7.906}, "cations": {"Be": {"anions_around": 3.5, "median_bond_angstrom": 1.598}, "Ca": {"anions_around": 6.286, "median_bond_angstrom": 2.399}}, "largest_force_left_ev_angstrom": 0.03, "structure_from_learned_potential": {"lattice_angstrom": [[11.229, 0.0, 0.0], [0.0, 11.229, 0.0], [0.0, 0.0, 11.229]], "sites_fractional": [["Ca", 0.607, 0.7281, 0.3167], ["O", 0.5804, 0.9353, 0.7898], ["Be", 0.5427, 0.318, 0.9577], ["Be", 0.3417, 0.9268, 0.6336], ["Be", 0.3715, 0.5324, 0.6378], ["O", 0.525, 0.8869, 0.1922], ["Be", 0.7982, 0.0125, 0.0324], ["O", 0.6756, 0.9843, 0.575], ["O", 0.8507, 0.1598, 0.5405], ["O", 0.3017, 0.876, 0.2693], ["Be", 0.3927, 0.8045, 0.4828], ["O", 0.0601, 0.4804, 0.4533], ["O", 0.0339, 0.2666, 0.9304], ["O", 0.0839, 0.8598, 0.385], ["O", 0.43, 0.0403, 0.3876], ["O", 0.569, 0.468, 0.2011], ["Be", 0.3169, 0.1071, 0.3309], ["Be", 0.6568, 0.9524, 0.2104], ["O", 0.2675, 0.8596, 0.5138], ["Be", 0.4964, 0.1653, 0.419], ["O", 0.707, 0.2, 0.6871], ["Be", 0.101, 0.9218, 0.9922], ["O", 0.1202, 0.7882, 0.0287], ["O", 0.5078, 0.214, 0.0444], ["Be", 0.8782, 0.4595, 0.7156], ["O", 0.2313, 0.6123, 0.3253], ["Be", 0.5808, 0.9211, 0.6473], ["Be", 0.7981, 0.7744, 0.0864], ["O", 0.4179, 0.4452, 0.3888], ["Be", 0.8764, 0.6416, 0.8654], ["O", 0.8158, 0.5137, 0.8292], ["Be", 0.4614, 0.387, 0.2544], ["Be", 0.5569, 0.8053, 0.8444], ["Be", 0.6672, 0.5337, 0.1227], ["Ca", 0.8731, 0.968, 0.6236], ["O", 0.4758, 0.2284, 0.7582], ["Be", 0.2837, 0.9616, 0.1332], ["O", 0.7335, 0.3053, 0.2866], ["Be", 0.229, 0.3456, 0.6752], ["O", 0.797, 0.4894, 0.1788], ["Be", 0.7459, 0.5918, 0.4586], ["O", 0.5055, 0.2488, 0.29], ["Be", 0.5905, 0.6334, 0.6411], ["Be", 0.9265, 0.1588, 0.4279], ["O", 0.6904, 0.6811, 0.1411], ["Be", 0.819, 0.6598, 0.647], ["Be", 0.6564, 0.9989, 0.4382], ["Be", 0.2193, 0.6547, 0.6075], ["O", 0.9518, 0.1259, 0.7479], ["O", 0.1606, 0.2598, 0.7589], ["O", 0.1831, 0.0549, 0.3698], ["O", 0.4176, 0.7072, 0.388], ["O", 0.6468, 0.3385, 0.873], ["O", 0.059, 0.948, 0.8616], ["O", 0.3634, 0.0762, 0.188], ["O", 0.8154, 0.9521, 0.8203], ["Be", 0.9382, 0.2022, 0.0139], ["Be", 0.6721, 0.4306, 0.2955], ["Be", 0.4104, 0.3475, 0.7967], ["O", 0.6903, 0.912, 0.3439], ["O", 0.8663, 0.7372, 0.745], ["Be", 0.4767, 0.8448, 0.0703], ["O", 0.6546, 0.4962, 0.417], ["O", 0.1337, 0.7444, 0.7716], ["Be", 0.0932, 0.351, 0.4745], ["Be", 0.81, 0.3482, 0.1856], ["Ca", 0.9819, 0.4463, 0.0293], ["Be", 0.2552, 0.2991, 0.2193], ["Be", 0.4828, 0.1599, 0.1833], ["Be", 0.8538, 0.2159, 0.6739], ["Be", 0.1125, 0.8244, 0.5216], ["Be", 0.6569, 0.6837, 0.999], ["O", 0.5502, 0.7085, 0.7498], ["O", 0.2768, 0.2484, 0.3457], ["O", 0.1636, 0.0111, 0.0776], ["O", 0.705, 0.6663, 0.5721], ["Be", 0.6189, 0.1314, 0.0586], ["O", 0.3498, 0.8857, 0.0327], ["Ca", 0.1418, 0.1151, 0.6076], ["Be", 0.185, 0.1449, 0.0856], ["O", 0.4347, 0.2389, 0.5219], ["O", 0.8075, 0.6605, 0.3562], ["O", 0.0973, 0.5681, 0.1294], ["Be", 0.3487, 0.5722, 0.4046], ["Be", 0.2712, 0.7384, 0.7979], ["O", 0.893, 0.5498, 0.6097], ["Be", 0.1641, 0.2479, 0.8952], ["Be", 0.6159, 0.255, 0.7663], ["O", 0.35, 0.3678, 0.1527], ["O", 0.3324, 0.4213, 0.7168], ["O", 0.9973, 0.628, 0.9334], ["O", 0.9355, 0.0367, 0.3674], ["O", 0.7806, 0.74, 0.9445], ["O", 0.2719, 0.6733, 0.9215], ["O", 0.0982, 0.6793, 0.5371], ["O", 0.9245, 0.3347, 0.7096], ["Be", 0.3648, 0.2973, 0.0303], ["Be", 0.2076, 0.6015, 0.1907], ["O", 0.6394, 0.1388, 0.4307], ["O", 0.5439, 0.7687, 0.9759], ["Be", 0.5303, 0.4778, 0.4724], ["O", 0.1418, 0.2283, 0.1852], ["O", 0.626, 0.0968, 0.191], ["Be", 0.7024, 0.4643, 0.8899], ["Be", 0.6463, 0.2012, 0.2985], ["O", 0.9151, 0.0704, 0.9933], ["O", 0.2103, 0.3195, 0.5441], ["Be", 0.4176, 0.1743, 0.6396], ["Be", 0.3227, 0.7328, 0.2758], ["Be", 0.2664, 0.76, 0.0333], ["Be", 0.3327, 0.3146, 0.46], ["Be", 0.7099, 0.1424, 0.5578], ["Be", 0.0279, 0.6798, 0.075], ["O", 0.3313, 0.663, 0.6899], ["Be", 0.8157, 0.8186, 0.8374], ["Be", 0.43, 0.7625, 0.6986], ["O", 0.8716, 0.2882, 0.0879], ["Ca", 0.8844, 0.8485, 0.303], ["Be", 0.0028, 0.5709, 0.536], ["Be", 0.0078, 0.2527, 0.7861], ["Be", 0.9432, 0.0319, 0.8584], ["Ca", 0.4224, 0.568, 0.0062], ["O", 0.3185, 0.6788, 0.1443], ["O", 0.0393, 0.2381, 0.4167], ["O", 0.0666, 0.9152, 0.6211], ["Be", 0.4262, 0.9597, 0.2691], ["O", 0.2761, 0.5547, 0.5261], ["Be", 0.1382, 0.1938, 0.3262], ["O", 0.6822, 0.0648, 0.9648], ["O", 0.472, 0.8533, 0.5866], ["O", 0.6355, 0.5429, 0.9815], ["Ca", 0.3737, 0.031, 0.8688], ["Be", 0.8282, 0.6218, 0.2222], ["O", 0.2628, 0.2076, 0.9808], ["O", 0.7718, 0.9113, 0.1232], ["Be", 0.1612, 0.5753, 0.4397], ["O", 0.3362, 0.0642, 0.6605], ["Be", 0.689, 0.0016, 0.8464], ["Be", 0.0592, 0.9925, 0.3676], ["O", 0.5069, 0.5346, 0.5951], ["O", 0.4226, 0.3802, 0.93], ["Be", 0.2208, 0.908, 0.3796], ["Be", 0.1195, 0.6949, 0.9029], ["O", 0.3451, 0.8596, 0.7653], ["O", 0.9107, 0.7146, 0.1486], ["Be", 0.0838, 0.8678, 0.7515]]}, "structure_after_r2scan": {"lattice_angstrom": [[11.365, -0.218, 0.024], [-0.218, 11.044, 0.187], [0.024, 0.187, 11.217]], "sites_fractional": [["Ca", 0.6039, 0.7186, 0.3109], ["O", 0.5767, 0.9466, 0.7853], ["Be", 0.5481, 0.3307, 0.9562], ["Be", 0.3408, 0.9277, 0.632], ["Be", 0.3723, 0.5334, 0.6382], ["O", 0.52, 0.8859, 0.191], ["Be", 0.7886, 0.014, 0.019], ["O", 0.6828, 0.9719, 0.5722], ["O", 0.8404, 0.1701, 0.5466], ["O", 0.2946, 0.875, 0.2641], ["Be", 0.3919, 0.8123, 0.4773], ["O", 0.0597, 0.4751, 0.4599], ["O", 0.0349, 0.2687, 0.9332], ["O", 0.0794, 0.852, 0.3879], ["O", 0.4236, 0.0358, 0.3856], ["O", 0.5781, 0.472, 0.2124], ["Be", 0.3153, 0.1052, 0.327], ["Be", 0.6534, 0.9525, 0.2061], ["O", 0.266, 0.8565, 0.5115], ["Be", 0.4954, 0.1607, 0.4189], ["O", 0.7036, 0.1617, 0.7135], ["Be", 0.1018, 0.9221, 0.9886], ["O", 0.1256, 0.7881, 0.0275], ["O", 0.5132, 0.2226, 0.0445], ["Be", 0.8738, 0.4609, 0.7211], ["O", 0.2306, 0.6102, 0.3269], ["Be", 0.5808, 0.9173, 0.6475], ["Be", 0.7971, 0.7785, 0.084], ["O", 0.4175, 0.4465, 0.3899], ["Be", 0.8761, 0.6492, 0.8683], ["O", 0.8133, 0.5233, 0.8272], ["Be", 0.4653, 0.3887, 0.2557], ["Be", 0.5576, 0.814, 0.8432], ["Be", 0.6745, 0.5327, 0.1236], ["Ca", 0.8778, 0.9583, 0.6178], ["O", 0.4784, 0.2272, 0.757], ["Be", 0.2831, 0.9635, 0.1273], ["O", 0.7366, 0.3064, 0.2915], ["Be", 0.2298, 0.346, 0.6697], ["O", 0.8078, 0.4917, 0.1631], ["Be", 0.7455, 0.5872, 0.463], ["O", 0.5089, 0.2491, 0.2903], ["Be", 0.5921, 0.6385, 0.6418], ["Be", 0.9246, 0.1586, 0.4404], ["O", 0.6915, 0.6814, 0.1385], ["Be", 0.8216, 0.6598, 0.6515], ["Be", 0.6583, 0.9909, 0.4363], ["Be", 0.2252, 0.6525, 0.6056], ["O", 0.9588, 0.1248, 0.7421], ["O", 0.1542, 0.267, 0.7575], ["O", 0.179, 0.0514, 0.3668], ["O", 0.4164, 0.7123, 0.3855], ["O", 0.6489, 0.342, 0.8655], ["O", 0.0512, 0.9428, 0.86], ["O", 0.3647, 0.079, 0.1845], ["O", 0.8095, 0.9601, 0.8148], ["Be", 0.9367, 0.2, 0.0155], ["Be", 0.6673, 0.4219, 0.3107], ["Be", 0.4162, 0.3469, 0.794], ["O", 0.6874, 0.9078, 0.3398], ["O", 0.8691, 0.7482, 0.742], ["Be", 0.4751, 0.8456, 0.0683], ["O", 0.6541, 0.4838, 0.4314], ["O", 0.1349, 0.7427, 0.7753], ["Be", 0.0979, 0.3461, 0.472], ["Be", 0.8109, 0.349, 0.1854], ["Ca", 0.9817, 0.4454, 0.0335], ["Be", 0.26, 0.3013, 0.2156], ["Be", 0.4863, 0.1639, 0.1807], ["Be", 0.8547, 0.2082, 0.6821], ["Be", 0.1139, 0.8191, 0.5251], ["Be", 0.6554, 0.6851, 0.9985], ["O", 0.5528, 0.7182, 0.746], ["O", 0.2798, 0.2477, 0.3427], ["O", 0.1648, 0.0129, 0.0723], ["O", 0.7096, 0.6643, 0.5747], ["Be", 0.6224, 0.1384, 0.0542], ["O", 0.3517, 0.8897, 0.0285], ["Ca", 0.1413, 0.1132, 0.6162], ["Be", 0.1846, 0.1493, 0.0813], ["O", 0.4392, 0.2401, 0.5184], ["O", 0.8053, 0.6539, 0.3537], ["O", 0.091, 0.5708, 0.137], ["Be", 0.349, 0.5732, 0.405], ["Be", 0.2701, 0.735, 0.7988], ["O", 0.8937, 0.5513, 0.6124], ["Be", 0.1637, 0.2565, 0.8944], ["Be", 0.6176, 0.2455, 0.773], ["O", 0.3578, 0.3731, 0.1487], ["O", 0.3364, 0.415, 0.7129], ["O", 0.9932, 0.6313, 0.9382], ["O", 0.9331, 0.025, 0.4049], ["O", 0.7799, 0.7424, 0.942], ["O", 0.2701, 0.6684, 0.9245], ["O", 0.1028, 0.6728, 0.5435], ["O", 0.912, 0.3333, 0.7236], ["Be", 0.3695, 0.3017, 0.0261], ["Be", 0.2038, 0.6022, 0.1932], ["O", 0.6353, 0.1314, 0.434], ["O", 0.5423, 0.7689, 0.9754], ["Be", 0.5271, 0.4733, 0.4797], ["O", 0.1456, 0.2295, 0.1829], ["O", 0.6267, 0.0998, 0.1888], ["Be", 0.7024, 0.4699, 0.8887], ["Be", 0.6473, 0.1984, 0.2996], ["O", 0.9112, 0.0688, 0.9875], ["O", 0.2146, 0.315, 0.5398], ["Be", 0.4183, 0.1766, 0.6386], ["Be", 0.3221, 0.7333, 0.2742], ["Be", 0.2676, 0.7598, 0.0316], ["Be", 0.3367, 0.3144, 0.4558], ["Be", 0.7075, 0.1264, 0.5651], ["Be", 0.0256, 0.6837, 0.0782], ["O", 0.3306, 0.6596, 0.6933], ["Be", 0.8118, 0.8258, 0.8334], ["Be", 0.4291, 0.7638, 0.6979], ["O", 0.8702, 0.2797, 0.0938], ["Ca", 0.8788, 0.852, 0.3015], ["Be", 0.0048, 0.5654, 0.5405], ["Be", 0.0075, 0.2552, 0.7881], ["Be", 0.9404, 0.0297, 0.8551], ["Ca", 0.4204, 0.5693, 0.0083], ["O", 0.3191, 0.6783, 0.1443], ["O", 0.0413, 0.2334, 0.415], ["O", 0.0688, 0.9116, 0.6202], ["Be", 0.4226, 0.9594, 0.2648], ["O", 0.2782, 0.5539, 0.5269], ["Be", 0.1395, 0.1906, 0.3244], ["O", 0.6786, 0.0751, 0.9559], ["O", 0.4685, 0.8585, 0.5833], ["O", 0.6335, 0.539, 0.9832], ["Ca", 0.3882, 0.0305, 0.8626], ["Be", 0.8332, 0.6209, 0.2197], ["O", 0.2637, 0.2179, 0.9776], ["O", 0.7641, 0.9142, 0.1183], ["Be", 0.1622, 0.5728, 0.4437], ["O", 0.3326, 0.0659, 0.6597], ["Be", 0.6913, 0.0353, 0.8202], ["Be", 0.056, 0.9863, 0.3866], ["O", 0.5049, 0.5413, 0.5948], ["O", 0.4296, 0.3868, 0.9237], ["Be", 0.2145, 0.9033, 0.3738], ["Be", 0.1189, 0.6947, 0.9073], ["O", 0.3475, 0.858, 0.7648], ["O", 0.9113, 0.7253, 0.1479], ["Be", 0.0787, 0.8622, 0.7523]]}, "run_times": ["r²SCAN and HSE06 on the channel's crystal in our DFT code (8 atoms): 8 s on 16 vCPUs (Intel Xeon).", "melt, quench and vibrations of the glass with PET-MAD, 6 runs (146 atoms): 3,150 to 4,422 s each on 4 vCPUs (AMD EPYC).", "r²SCAN relaxation of the glass in our DFT code, 6 runs (146 atoms): 110 to 325 s each on 16 vCPUs (Intel Xeon).", "levels of the glass in our DFT code, once with HSE06 and twice with dielectric-dependent PBE0, 6 runs (146 atoms): 280 to 797 s each on 16 vCPUs (Intel Xeon).", "melt and quench of the insulator on the channel with PET-MAD, 10 runs (318 atoms): 688 to 2,479 s each on 16 vCPUs (AMD EPYC, Intel Xeon).", "r²SCAN relaxation of the stack in our DFT code, 10 runs (414 atoms): 169 to 435 s each on 16 vCPUs (Intel Xeon)."]}